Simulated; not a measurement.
{"formula": "AgSe3I", "space_group": "Pmna", "property": "relaxed structure and formation energy", "method": {"name": "r²SCAN+rVV10", "program": "dft"}, "notes": ["A learned potential took the relaxation's first steps, and DFT finished it. No distortion of lower symmetry was looked for, except any that an order of spins or orbitals brings, so the crystal may be unstable against one.", "The values with spin–orbit coupling rest on a further run, with no atom moved. All the others leave it out.", "The hull is built from a list of measured and predicted phases of these elements, in the same method. Most of those were relaxed by a learned potential and then loosely by DFT, which in a few left the potential's cell as it was.", "In our tests the cohesive energies of 22 transition metals missed by 0.4 eV per atom on average, and a compound carries its elements' errors in proportion.", "A label such as Se1 counts that element's sites, in the structure's order.", "The formation energy is relative to fcc Ag, trigonal Se and solid I₂.", "Our list of phases has no other structure of this formula, so none was compared.", "r²SCAN+rVV10 puts Cu's and Ag's filled d levels too high, so such a compound's gap is typically 0.6 to 1.1 eV too narrow, and can close."], "structure": {"cell": {"a": 14.941, "b": 4.618, "c": 8.26}, "sites": [["Ag", "4g", 0.25, 0.3061, 0.25], ["Se", "4h", 0, 0.3992, 0.2376], ["Se", "8i", 0.1194, 0.3698, 0.6263], ["I", "4e", 0.162, 0, 0]], "relaxed_in": "r²SCAN+rVV10", "before_relaxation": {"source": "a calculated one from the Materials Project", "space_group": "Pmna", "cell": {"a": 15.05, "b": 5.102, "c": 8.251}, "sites": [["Ag", "4g", 0.25, 0.3023, 0.25], ["Se", "4h", 0, 0.3992, 0.239], ["Se", "8i", 0.1211, 0.3857, 0.6302], ["I", "4e", 0.1658, 0, 0]]}}, "values": {"formation_energy_eV_per_atom": -0.117, "energy_above_hull_meV_per_atom": 0, "cohesive_energy_eV_per_atom": 2.66, "band_gap_eV": 1.56, "gap_is_direct": true, "least_direct_gap_eV": 1.56, "density_g_per_cm3": 5.5, "volume_Å3_per_atom": 28.49, "magnetic_order": "none", "formation_energy_with_spin_orbit_eV_per_atom": -0.112, "band_gap_with_spin_orbit_eV": 1.51, "least_direct_gap_with_spin_orbit_eV": 1.51, "dimensions_of_bonding": 3, "is_polar": false, "nearest_neighbours_Å": {"Se–Se": 2.36, "Ag–Se": 2.66, "Ag–I": 2.83}, "neighbours": {"Ag": "2 Se at 2.66 Å and 2 I at 2.83 Å [AgSe₂I₂ tetrahedron, angles 103 to 120°]", "Se1": "2 Se at 2.36 Å (98° apart)", "Se2": "2 Se at 2.36 and 2.41 Å (101° apart) and 1 Ag at 2.66 Å", "I": "2 Ag at 2.83 Å (125° apart)"}, "lowest_mixture_of_other_formulas": [{"formula": "Se", "share_of_atoms": 0.6}, {"formula": "AgI", "space_group": "P6_3mc", "share_of_atoms": 0.4, "formation_energy_eV_per_atom": -0.269, "structure_is_from": "the Materials Project"}], "energy_above_that_mixture_meV_per_atom": -10}, "measured": ["Measured: volume 28.29 Å³/atom (diffraction)."], "notes_on_the_results": {"notes": ["Through its 2 Se and 2 I, Ag shares corners with 2 Ag (Ag–I–Ag 125°).", "No moments survive from a start with parallel spins.", "The band gap is direct, at the zone-boundary point k = (0.5, 0.5, 0). The conduction bands are as low at a point near k = (0.48, 0.09, 0.43), to within 0.01 eV. Here k is in the reciprocal axes of the conventional cell."], "on_the_method": {"known_error": "On compounds with a large volume per atom in our tests, it missed measured formation enthalpies by 0.06 eV per atom and volumes by 1.7% on average. Its competing phases and elements may have used any of our builds. Put on one zero, their energies agreed within 0.13 meV per atom in nine of ten, but about one magnetic run in fifty ended in another state."}}, "run_times": {"relaxation_and_ground_state": ["r²SCAN+rVV10 single point, 2 runs (20 atoms): 18 s (12 k-points) and 23 s (16 k-points, spin-polarised) on 4 vCPUs (AMD EPYC).", "r²SCAN+rVV10 single point (20 atoms, 72 k-points): 17 s on 16 vCPUs (AMD EPYC).", "r²SCAN+rVV10 relaxation (20 atoms, 16 k-points, 7 steps): 18 s on 16 vCPUs (AMD EPYC).", "r²SCAN+rVV10 single point with band energies, 5 runs (20 atoms, 16 k-points): from 7 s (bands at 12 k-points) to 31 s (bands at 86 k-points) on 16 vCPUs (AMD EPYC), summing to 1.7 min.", "r²SCAN+rVV10 single point with band energies (20 atoms, 16 k-points, bands at 5 k-points): 24 s on 4 vCPUs (AMD EPYC).", "r²SCAN+rVV10+SOC single point with band energies (20 atoms, 12 k-points, bands at 14 k-points): 30 s on 16 vCPUs (AMD EPYC).", "Together these used 49 vCPU-minutes."]}}